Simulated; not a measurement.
{"formula": "Zn2Fe3RhO8", "space_group": "R-3m", "property": "orbital make-up of the electronic states", "method": {"name": "r²SCAN+U (U = 2.5 eV on Fe), with Löwdin's projections of the states", "program": "our DFT code", "known_error": "In our tests on eleven compounds of Cr to Ni, VASP's U, which acts on other orbitals than our DFT code's, gave the d states 1 to 9 points more of the valence edge, in one made the lowest empty state another band's, and moved the d states' centre up by up to 0.4 eV and the anion's p down by up to 0.6 in the five where those were compared, while another choice of orbitals often changes a share by 10 to 60% of itself."}, "notes": ["Our DFT code projects the states on free atoms' orbitals, made orthogonal by Löwdin's method, and our own script averages over energy, so counts and shares are approximate.", "A shell's centre is the mean energy of the middle 80% of its filled states, over all its element's atoms, and its marks are the means around their 10% and 90% points. Its count includes its share of the bonds, so a formally empty shell has one too.", "What a shell has below the lowest energy that is counted, as in the 2s bands of N, O and F, is left out, so its count can be short.", "In our tests against measurement (in arXiv:1505.05245 and arXiv:2007.11150), r²SCAN put the d states of Zn and Cd 1.6 to 3.2 eV too high.", "Energies are from the valence-band top, and states are counted down to −12 eV, or −17 for Zn 3d. A shell may have gaps between its marks, so its centre is a mean and needn't be a level. Weight in a distant band can pull a mark far out, and the centre too.", "The U lowers the filled states of the shell that it acts on and raises the empty ones, so these figures depend on its size.", "The shares of the highest filled and the lowest empty state are means over any states that are degenerate with them. Those within 0.3 eV can differ, since a flatter band nearby can outweigh that state.", "The rest of the states lies in shells that aren't named, such as most elements' outer s, or in no orbital, as between the atoms. Most metals' empty p shells aren't projected on, so their neighbours' counts and shares take in part of that weight.", "The remaining notes are on the crystal's structure and ground state.", "In our tests on oxides, the gap in r²SCAN with a U missed measured ones by 0.5 eV on average, and was about as often too wide as too narrow.", "r²SCAN+U can choose the wrong magnetic order, or give one to a crystal that really has none."], "structure": {"cell": {"a": 5.986, "c": 14.63}, "sites": [["Zn", "6c", 0, 0, 0.373], ["Fe", "9d", 0.5, 0, 0.5], ["Rh", "3a", 0, 0, 0], ["O", "6c", 0, 0, 0.2395], ["O", "18h", 0.155, 0.845, 0.0874]], "relaxed_in": "r²SCAN+U (U = 2.5 eV on Fe)", "starting_structure": "a guess, made by putting other elements into another crystal's structure, and relaxing or resizing it with learned potentials"}, "values": {"filled_shells": {"Zn 3d": {"electrons_per_atom": 9.9, "centre_eV": -5.37, "lower_mark_eV": -6.4, "upper_mark_eV": -3.2}, "Fe 3d": {"electrons_per_atom": 5.6, "centre_eV": -6.46, "lower_mark_eV": -8.0, "upper_mark_eV": -2.7}, "Rh 4d": {"electrons_per_atom": 7.3, "centre_eV": -2.12, "lower_mark_eV": -6.1, "upper_mark_eV": -0.1}, "O 2p": {"electrons_per_atom": 5.2, "centre_eV": -3.92, "lower_mark_eV": -6.8, "upper_mark_eV": -1.4}}, "shares_within_0.3_eV_of_the_valence_band_top_percent": {"Rh 4d": 56, "O 2p": 36, "Fe 3d": 4, "Zn 3d": 1, "the rest": 2}, "shares_within_0.3_eV_of_the_conduction_band_bottom_percent": {"Fe 3d": 89, "O 2p": 6, "Rh 4d": 3, "the rest": 2}, "shares_of_the_highest_filled_state_percent": {"Rh 4d": 50, "O 2p": 41, "Fe 3d": 6, "Zn 3d": 1, "the rest": 1}, "shares_of_the_lowest_empty_state_percent": {"Fe 3d": 91, "Rh 4d": 4, "O 2p": 3, "the rest": 2}}, "ground_state": {"method": "r²SCAN+U", "program": "our DFT code", "energy_above_hull_meV_per_atom": 0, "magnetic_order": "antiferromagnetic"}, "run_times": {"this_property": ["Our DFT code, r²SCAN+U single point with density of states (28 atoms, 5×5×5 k-mesh, 11×11×11 k-mesh for the density of states, spin-polarised): 1.7 min on 16 vCPUs (AMD EPYC)."]}}